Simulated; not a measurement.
{"formula": "GaAl3P4", "space_group": "P-43m", "property": "a dopant's or impurity's charge states, levels and formation energy", "of": {"defect": "S on P's site"}, "series": ["Guests on P's site in GaAl3P4 (P-43m)", "S on P's site in different crystals"], "results": {"r²SCAN": {"method": {"name": "r²SCAN supercell at one k-point, searched from several starting structures in PBEsol, corrected for its size, and set against HSE06's band edges, with the energies of the states that are stable or nearly so from a larger supercell of 96 atoms", "program": "VASP 6.6.1 for the supercells and the alignment of the band edges, and our DFT code for the host's permittivities, gap in HSE06 and competing phases, with our own scripts for the search, the relaxations and the size correction", "known_error": "As it's run here, 16 levels of single donors were 0.12 eV from measured ones on average, or 39% of their mean depth. It gave no value for 4 more, which may be the harder ones. The tests of the method as it's run here weren't blind: the calculation, and our rules for which values count, were refined after results on those cases had been seen, though nothing was fitted to them. With earlier builds and no larger supercell, a blind test missed our pass mark on 20 donors, whose depths were 0.15 eV from measured ones on average (75% of the mean depth). Formation energies were checked only for 8 interstitial 3d metals in Si, and were 0.43 eV (16%) from measured ones on average, and mostly too low.", "formation_energies": "They are VASP's, all lowered by 0.03 eV, which is our DFT code's difference from it on single points at a charge of +1, each with its own elements. That is because VASP's PAW files here are lighter."}, "values": {"host_band_gap_in_HSE06_eV": 2.31, "stable_charges": [1, 0], "further_charges_may_be_stable": true, "transition_levels": [{"charges": "+1/0", "rests_on": "a hydrogen-like model with r²SCAN's band mass", "above_valence_band_eV": 2.16, "below_conduction_band_eV": 0.15, "kind": "shallow donor"}], "formation_energy_with_fermi_level_at_valence_band_top_eV": {"+1": -1.02, "0": 1.14}, "formation_energy_with_fermi_level_in_mid_gap_eV": 0.14, "growth_for_these_energies": {"favours_the_defect": "most", "chemical_potentials_from_elements_at_0_K_eV": {"S": -1.78, "P": -1.05}, "in_equilibrium_with": ["elemental Ga", "solid GaP from the Materials Project", "solid AlP from the Materials Project", "solid Al₂S₃ from the Materials Project"]}}, "bader_charges": {"method": "Bader's partition of r²SCAN's density in our DFT code, on VASP's structures and spins, in units of e. They are usually much smaller than formal charges.", "by_the_cell's_charge": {"+1": {"guest": -1.51, "atom_that_it_replaces": -1.89, "nearest_neighbours": [{"element": "Ga", "count": 1, "mean_charge": 0.98, "in_the_perfect_crystal": 0.93}, {"element": "Al", "count": 3, "mean_charge": 2.23, "in_the_perfect_crystal": 2.21}]}}}, "second_code": {"method": "Our DFT code repeated the stable states in r²SCAN as single points on VASP's structures and spins, with its own PAW files and its own energies of the elements. It then searched each for a lower electronic state, with the spin free and the atoms held. The structures, the band edges, any change in a larger supercell and any hydrogen-like estimate are taken from the first calculation, so those aren't checked.", "formation_energy_from_the_elements_in_mid_gap": {"VASP_eV": -0.56, "dft_eV": -0.59, "difference_as_percent": -6.1}, "search_by_charge": {"+1": "It found no state more than 0.05 eV lower."}}}, "HSE06": {"method": {"name": "HSE06 supercell at one k-point, with the atoms relaxed from where r²SCAN left them after a search in PBEsol, and corrected for its size, with r²SCAN's changes of energy in a larger supercell of 96 atoms", "program": "Our DFT code, after the semilocal runs in VASP 6.6.1, with our own scripts for the search, the relaxations and the size correction", "known_error": "As it's run here, 19 levels of single donors were 0.10 eV from measured ones on average, or 32% of their mean depth. It gave no value for 1 more, which may be the harder ones. The tests of the method as it's run here weren't blind: the calculation, and our rules for which values count, were refined after results on those cases had been seen, though nothing was fitted to them. With an earlier build of VASP, no larger supercell and the atoms held, a blind test missed our pass mark on 20 donors, whose depths were 0.13 eV from measured ones on average (59% of the mean depth)."}, "values": {"host_band_gap_eV": 2.31, "stable_charges": [1, 0], "further_charges_may_be_stable": true, "transition_levels": [{"charges": "+1/0", "rests_on": "a hydrogen-like model with r²SCAN's band mass", "above_valence_band_eV": 2.16, "below_conduction_band_eV": 0.15, "kind": "shallow donor"}]}}, "DD-RSH-CAM": {"method": {"name": "DD-RSH-CAM supercell at one k-point, with the atoms relaxed from where r²SCAN left them after a search in PBEsol, and corrected for its size, with r²SCAN's changes of energy in a larger supercell of 96 atoms", "program": "Our DFT code, after the semilocal runs in VASP 6.6.1, with our own scripts for the search, the relaxations and the size correction", "known_error": "As it's run here, 20 levels of single donors were 0.15 eV from measured ones on average, or 50% of their mean depth, and mostly too deep. The tests of the method as it's run here weren't blind: the calculation, and our rules for which values count, were refined after results on those cases had been seen, though nothing was fitted to them. With an earlier build of VASP, no larger supercell and the atoms held, a blind test missed our pass mark on 17 donors, whose depths were 0.19 eV from measured ones on average (79% of the mean depth)."}, "values": {"host_band_gap_eV": 2.46, "stable_charges": [1, 0], "further_charges_may_be_stable": true, "transition_levels": [{"charges": "+1/0", "rests_on": "a hydrogen-like model with r²SCAN's band mass", "above_valence_band_eV": 2.31, "below_conduction_band_eV": 0.15, "kind": "shallow donor"}]}}}, "agreement": "The functionals r²SCAN, HSE06 and DD-RSH-CAM agree that this defect can turn positive (a donor level), and that it is stable at a charge of +1 and 0. A level counts here however deep it is, and needn't dope the crystal. Further charges may be stable in each. The one level that can be compared is (+1/0): r²SCAN, HSE06 and DD-RSH-CAM make it shallow by the same hydrogen-like model, and differ by under 1% of the gap. These results aren't independent: the hybrids start from r²SCAN's structures and spins, or from each other's, and try no other charge, and r²SCAN takes HSE06's band edges.", "formation_energy_from_the_elements_in_mid_gap": {"about": "The guest comes from its element at 0 K, and any atom that it replaces returns to its own, so no compound limits their chemical potentials. The Fermi level is in the middle of HSE06's gap, and each method has its own lowest charge there. The elements have r²SCAN's structures and magnetic orders in each method, but for weak moments and moves worth under 0.05 eV, and any change that r²SCAN found in a larger supercell is added in each. Unless it's noted otherwise, the r²SCAN and rev-vdW-DF2 values are VASP's, shifted by our DFT code's difference from it on single points in r²SCAN. The HSE06 value comes from the same code and supercells as its levels, with no dispersion forces. The rev-vdW-DF2 value comes from single points in VASP on r²SCAN's structures and spins, at each charge within 0.5 eV of the lowest in r²SCAN. HSE06's and rev-vdW-DF2's formation energies haven't been checked against measurements.", "r²SCAN": {"program": "VASP, shifted towards our DFT code", "charge": 1, "energy_eV": -0.59}, "HSE06": {"program": "our DFT code", "charge": 1, "energy_eV": -0.54, "by_charge_with_fermi_level_at_valence_band_top_eV": {"+1": -1.7}}, "rev-vdW-DF2": {"program": "VASP, shifted towards our DFT code", "charge": 1, "energy_eV": -0.59}, "agreement": {"on_the_sign": "they agree", "spread_eV": 0.05, "spread_as_percent_of_the_mean_size": 9}}, "explaining_quantities": {"about": "These are for the first supercell, and the charges that came out stable, except those whose energy is only an estimate. Each functional relaxes from the last one's structure, and stops once it's predicted to gain under 8 meV more (16 in r²SCAN, after its first step), so distances may be a few hundredths of an Å off its own minimum, or still the last one's. One k-point can split bonds that should be equal, by as much as 6% for a soft centre in a narrow gap, and so a splitting of that size doesn't show a real distortion. A guest's move off its site may be false too. Orbitals are Kohn–Sham ones at the supercell's one k-point, which misses the band edges, and count from that functional's own valence-band top with no correction for the cell's charge, so they aren't transition levels. The nearest atoms needn't all be bonded.", "host_band_edges_on_r²SCAN's_structure_with_the_mean_potentials_aligned": {"r²SCAN": {"valence_band_top_eV": 0.0, "conduction_band_bottom_eV": 1.94}, "HSE06": {"valence_band_top_eV": -0.29, "conduction_band_bottom_eV": 2.02}}, "host_static_permittivity_in_r²SCAN_principal_values": [10.0, 10.0, 10.0], "r²SCAN": {"moments_and_shares": "within VASP's atomic spheres", "nearest_atoms_of_the_replaced_atom_Å": {"Al": [2.37, 2.37, 2.37], "Ga": [2.37]}, "by_charge": {"+1": {"no_atom_moved_in_this_functional": true, "nearest_atoms_Å": {"Al": [2.41, 2.41, 2.42], "Ga": [2.49]}, "guest_off_its_site_Å": 0.0, "largest_move_of_a_host_atom_Å": 0.12, "the_cell's_moment_μB": 0, "highest_filled_orbital": {"eV": -0.58, "percent_on_the_guest": 1}, "lowest_empty_orbital": {"eV": 2.24, "percent_on_the_guest": 4}}}}, "HSE06": {"moments_and_shares": "Hirshfeld's and Voronoi's, in our DFT code", "nearest_atoms_of_the_replaced_atom_Å": {"Al": [2.37, 2.37, 2.37], "Ga": [2.37]}, "by_charge": {"+1": {"no_atom_moved_in_this_functional": true, "nearest_atoms_Å": {"Al": [2.41, 2.41, 2.42], "Ga": [2.49]}, "guest_off_its_site_Å": 0.0, "largest_move_of_a_host_atom_Å": 0.12, "the_cell's_moment_μB": 0, "highest_filled_orbital": {"eV": -0.61, "percent_on_the_guest": 0}, "lowest_empty_orbital": {"eV": 2.65, "percent_on_the_guest": 2}}}}, "DD-RSH-CAM": {"moments_and_shares": "Hirshfeld's and Voronoi's, in our DFT code", "nearest_atoms_of_the_replaced_atom_Å": {"Al": [2.37, 2.37, 2.37], "Ga": [2.38]}, "by_charge": {"+1": {"no_atom_moved_in_this_functional": true, "nearest_atoms_Å": {"Al": [2.41, 2.41, 2.41], "Ga": [2.5]}, "guest_off_its_site_Å": 0.0, "largest_move_of_a_host_atom_Å": 0.12, "the_cell's_moment_μB": 0, "highest_filled_orbital": {"eV": -0.61, "percent_on_the_guest": 0}, "lowest_empty_orbital": {"eV": 2.82, "percent_on_the_guest": 2}}}}}, "structure": {"host": {"relaxed_in": "r²SCAN", "relaxed_by": "our DFT code", "cell": {"a": 5.473}, "sites": [["Ga", "1a", 0, 0, 0], ["Al", "3c", 0, 0.5, 0.5], ["P", "4e", 0.2502, 0.2502, 0.2502]], "starting_structure": "an ordered model of a disordered alloy, made by putting other elements into a structure from the Materials Project or the Crystallography Open Database and relaxing it with the learned potential PET-OMat"}, "defect_in_r²SCAN": {"supercell_vectors_Å": [[-5.473, -5.473, 5.473], [-5.473, 5.473, 5.473], [-5.473, 0.0, -10.945]], "the_16_nearest_atoms_from_the_guest_by_charge_Å": {"+1": [["Al", 1.4, 1.39, -1.39], ["Al", -1.39, 1.39, 1.4], ["Al", 1.4, -1.39, 1.4], ["Ga", -1.44, -1.44, -1.43], ["P", -0.01, 2.72, -2.72], ["P", 0.02, 2.72, 2.73], ["P", -2.73, 2.72, -0.01], ["P", -0.01, -2.73, 2.73], ["P", 2.73, 2.72, 0.02], ["P", 2.73, -2.73, -0.01], ["P", 2.73, -0.02, -2.73], ["P", 2.73, 0.01, 2.73], ["P", -2.73, -0.02, 2.73], ["P", 0.02, -2.74, -2.74], ["P", -2.74, 0.02, -2.74], ["P", -2.74, -2.74, 0.02]]}}}, "notes": {"on all the methods": ["Charges from +1 to −1 were calculated, in a supercell of 48 atoms whose images lie 9.5 Å apart. There, at one mean-value k-point, away from Γ, VASP relaxed 15 defect structures with PBEsol, and then, with r²SCAN, the best at each charge that the defect held. A relaxation stops, often at its first step in the second functional, once it is predicted to gain under 4 meV more in the first or 8 meV in the second (16 after its first step), and that gain is counted. One that runs out of steps may have up to 50 meV left. The size correction (after Kumagai and Oba) uses a static permittivity of 10.0. Of the structures in PBEsol, 4 began from random distortions, at a charge of +1. Where PBEsol left other forms near the best there, the lowest few were relaxed in r²SCAN too. That stage found no clearly lower state that is counted.", "At a charge of −1 the extra electrons spread widely from each of the search's usual starting structures that settled in PBEsol, whose conduction band lies too low. So four distorted starting structures were relaxed again at a k-point where that band lies 0.55 eV higher. The lowest structure that kept those electrons localised was relaxed in r²SCAN at the usual k-point, but gave no such state there. A DX centre isn't ruled out.", "Only the nearest neighbours are listed, so longer bonds may be left out.", "Every value leaves out spin–orbit coupling, which in r²SCAN narrows the host's gap by 0.02 eV (1%).", "The host was relaxed with its symmetry kept. On a coarser k-mesh that both codes took, VASP's gap with the supercell's PAW files differs from our DFT code's in HSE06 by +0.003 eV (+0.1%), and in DD-RSH-CAM by +0.009 eV (+0.4%).", "DD-RSH-CAM's share of exact exchange comes from the electronic permittivity in r²SCAN, and wasn't made self-consistent. Fitted to the screening in the random-phase approximation on r²SCAN's bands, its inverse range is 1.24 Å⁻¹.", "The search can still miss a lower structure. In 91 settled defects of a random sample, twelve further random starting structures at each charge that they held lowered the least energy at some Fermi level by over 0.1 eV in 11, in r²SCAN's first supercell. The median of those falls was 0.4 eV (17% of the gap), and the largest 1.9 eV. Counting unstable charges too, 27 of 424 states fell by over 0.1 eV. This record's values include no such further random structures.", "To scale any error here, 0.1 eV is 4.3% of this crystal's gap in HSE06. The tests and other runs of ours that the methods' notes cite mostly used earlier builds of the programs."], "on r²SCAN": ["Aligned by the mean electrostatic potential, HSE06's valence-band top lies 0.29 eV below r²SCAN's, and its conduction-band bottom 0.08 eV above r²SCAN's, whose gap is 1.94 eV with the supercell's settings. Unless it is said below, a deep level stays put while those edges move, so its depth changes by that edge's shift.", "With r²SCAN, VASP also relaxed the states that are stable or nearly so in a larger supercell, of 96 atoms whose images lie 13.4 Å apart, and corrected them likewise. That changed their energies by +0.01 eV at +1. The results include those changes, while the structures are the first cell's. Any other charge takes the change of the nearest one that was repeated. Counting from the valence-band top, the first cell alone gave (+1/0) shallow, about 0.15 eV from the conduction-band bottom by a hydrogen-like model.", "The level (+1/0) is shallow: no deeper state of its electron was found by a search that began in PBEsol, and a hydrogen-like model with a calculated band mass of 1.1 free-electron masses binds it by roughly 0.15 eV.", "At a charge of +1, it has 3 Al at 2.41 Å and 1 Ga at 2.49 Å, where P had 1 Ga at 2.37 Å and 3 Al at 2.37 Å.", "These energies put the crystal 3 meV per atom above its competing phases of other formulas, which is within the functional's error, so it is taken as level with them, which narrows the chemical potentials' range or fixes them.", "With the Fermi level less than 1.02 eV above the valence-band top its energy is below zero, so it would form until it had pushed the Fermi level back.", "The chemical potentials rest on energies at 0 K in r²SCAN, by our DFT code, of the elements, the host and any competing phases, each relaxed within its symmetry and searched for lower magnetic states in small cells. Those phases were picked from lists of known and predicted crystals by earlier calculations and learned potentials' estimates, so one may have been missed. Unmeasured cells that seem to be only the host with a little of the guest weren't counted."], "on HSE06": ["Our DFT code then relaxed the perfect cell and two of the defect's structures in HSE06, on the same lattice. The perfect cell's atoms hardly moved. The valence-band top and the gap of 2.31 eV are HSE06's by our DFT code for the crystal's own cell, whose atoms were relaxed likewise, but on a k-mesh and with its symmetry kept. That hardly changed the gap.", "At each structure's end our DFT code searched for a lower electronic state, with the net spin free. The atoms were held in that search, so it can miss a state that is lower only once they have moved. For the states that count it found none more than 0.03 eV lower.", "With r²SCAN, VASP also relaxed the states that are stable or nearly so in a larger supercell, of 96 atoms whose images lie 13.4 Å apart, and corrected them likewise. That changed their energies by +0.01 eV at +1. HSE06 wasn't run in that cell, and its energies at those charges are given the same changes. Any other charge takes the change of the nearest one that was repeated.", "As the Fermi level rises through the gap, the defect's charge goes from +1 to 0. (+1/0) is shallow: no deeper state of its electron was found, and a hydrogen-like model with a calculated band mass of 1.1 free-electron masses binds it by roughly 0.15 eV. No negative state was found to be stable in the gap.", "Counting from the valence-band top, the study from r²SCAN's energies, in the same gap, has (+1/0) shallow, about 0.15 eV from the conduction-band bottom by a hydrogen-like model.", "At a charge of +1, it has 3 Al at 2.41 Å and 1 Ga at 2.49 Å, where P had 1 Ga at 2.37 Å and 3 Al at 2.37 Å.", "In HSE06 some of the charge is in a band at a charge of 0, so that state is left out.", "The defect's own relaxation in HSE06 gained 0.00 eV at +1.", "These further numbers aren't settled. A state at a charge of 0 isn't counted, since some of the charge is in a band. If it is counted, then by HSE06's own states, at +1 and 0, (+1/0) lies 0.05 eV inside the conduction band. The energy of so spread an electron depends on the cell. At its one k-point, the perfect crystal's lowest empty level lies 0.44 eV above the conduction-band bottom, and the electron gains up to 0.13 eV by exchange with itself.", "A shallow level's depth isn't the hybrid's own, since the model takes the mass and permittivity that the study in r²SCAN used."], "on DD-RSH-CAM": ["Our DFT code then relaxed the perfect cell and two of the defect's structures in DD-RSH-CAM, on the same lattice. The perfect cell's atoms moved by up to 0.01 Å, which gained 0.01 eV, and the defect's structures were given the same moves beforehand. The valence-band top and the gap of 2.46 eV are DD-RSH-CAM's by our DFT code for the crystal's own cell, whose atoms were relaxed likewise, but on a k-mesh and with its symmetry kept. That widened the gap by 0.01 eV. DD-RSH-CAM's share of exact exchange falls from 100% at short range to 13% at long range, which is the inverse of the crystal's electronic permittivity, and is half way between at 0.4 Å.", "At each structure's end our DFT code searched for a lower electronic state, with the net spin free. The atoms were held in that search, so it can miss a state that is lower only once they have moved. For the states that count it found none more than 0.03 eV lower.", "With r²SCAN, VASP also relaxed the states that are stable or nearly so in a larger supercell, of 96 atoms whose images lie 13.4 Å apart, and corrected them likewise. That changed their energies by +0.01 eV at +1. DD-RSH-CAM wasn't run in that cell, and its energies at those charges are given the same changes. Any other charge takes the change of the nearest one that was repeated.", "As the Fermi level rises through the gap, the defect's charge goes from +1 to 0. (+1/0) is shallow: no deeper state of its electron was found, and a hydrogen-like model with a calculated band mass of 1.1 free-electron masses binds it by roughly 0.15 eV. No negative state was found to be stable in the gap.", "Counting from the valence-band top, the study from r²SCAN's energies, in HSE06's gap of 2.3 eV, has (+1/0) shallow, about 0.15 eV from the conduction-band bottom by a hydrogen-like model.", "At a charge of +1, it has 3 Al at 2.41 Å and 1 Ga at 2.50 Å, where P had 3 Al at 2.37 Å and 1 Ga at 2.38 Å.", "In DD-RSH-CAM some of the charge is in a band at a charge of 0, so that state is left out.", "The defect's own relaxation in DD-RSH-CAM gained 0.00 eV at +1.", "These further numbers aren't settled. A state at a charge of 0 isn't counted, since some of the charge is in a band. If it is counted, then by DD-RSH-CAM's own states, at +1 and 0, (+1/0) lies 0.04 eV below the conduction-band bottom. The energy of so spread an electron depends on the cell. At its one k-point, the perfect crystal's lowest empty level lies 0.46 eV above the conduction-band bottom, and the electron gains up to 0.24 eV by exchange with itself.", "A shallow level's depth isn't the hybrid's own, since the model takes the mass and permittivity that the study in r²SCAN used."]}, "run_times": ["HSE06 single point, with a search for lower states, in our DFT code (48 atoms): 61 s on 8 vCPUs (AMD EPYC).", "HSE06 relaxation, with a search for lower states, in our DFT code, 3 runs (48 atoms): 26 to 185 s each on 8 vCPUs (AMD EPYC, Intel Xeon).", "HSE06 band edges of the host in our DFT code (8 atoms): 6 s on 16 vCPUs (AMD EPYC).", "HSE06 relaxation of the host's own cell in our DFT code (8 atoms): 13 s on 8 vCPUs (AMD EPYC).", "HSE06 band edges of the host in our DFT code (8 atoms): 11 s on 8 vCPUs (AMD EPYC).", "DD-RSH-CAM single point, with a search for lower states, in our DFT code (48 atoms): 70 s on 8 vCPUs (AMD EPYC).", "DD-RSH-CAM relaxation, with a search for lower states, in our DFT code, 3 runs (48 atoms): 40 to 227 s each on 8 vCPUs (AMD EPYC, Intel Xeon).", "DD-RSH-CAM band edges of the host in our DFT code (8 atoms): 5 s on 16 vCPUs (AMD EPYC).", "DD-RSH-CAM relaxation of the host's own cell in our DFT code (8 atoms): 17 s on 8 vCPUs (AMD EPYC).", "DD-RSH-CAM band edges of the host in our DFT code (8 atoms): 25 s on 8 vCPUs (Intel Xeon).", "HSE06 single point of a reference in our DFT code, 2 runs (4 to 32 atoms): 9 to 44 s each on 8 vCPUs (AMD EPYC).", "r²SCAN single point, with a search for lower states, in our DFT code, 2 runs (48 atoms): 20 to 26 s each on 8 vCPUs (AMD EPYC).", "r²SCAN single point of a reference in our DFT code, 2 runs (4 to 32 atoms): 3 to 5 s each on 8 vCPUs (AMD EPYC)."]}